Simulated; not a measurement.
{"property": "formation energy and charge levels of a defect in a 2D semiconductor or insulator", "host": "monolayer arsenene (buckled honeycomb)", "formula": "As", "defect": "an adatom of Cl", "symbol": "Cl_ad", "series": ["Adatoms on monolayer arsenene, with what is put in changing", "Monolayers with Cl as an adatom, with the host changing"], "method": "Plane-wave PAW DFT in our DFT code, on a free-standing monolayer that repeats only in its plane, with no symmetry and no vibrations. r²SCAN+rVV10 made 83 rough relaxations in a cell of 32 sites at one k-point, from different sites, remade bonds, random moves and net spins, and from the lowest neutral shapes among 120 relaxations in the learned potential PET-MAD and in another. r²SCAN+rVV10 relaxed the lowest few at each charge in the main cell of 72 sites at Γ, and HSE06, which has no dispersion here, relaxed the lowest few of those, and each charge's shape at the next. r²SCAN+rVV10 also tried HSE06's lowest. rev-vdW-DF2 relaxed only r²SCAN+rVV10's lowest, or failing that HSE06's. Each of these three functionals has its own lattice, which is held. Forces were brought under 0.025 eV/Å. The charges from −2 to +2 were tried. The screened hybrid is a single point on HSE06's structure. It is r²SCAN with a share of exact exchange that follows the sheet's calculated screening, from 8% at short range to 100% at long range. Spin–orbit coupling is only in the values that name it, which are single points with any moment along the normal. Each listed charge's lowest state in the main cell was tested by our DFT code's search for lower electronic states. A charged cell is corrected to a lone defect by our own form of the dielectric-slab correction (after Komsa and others, Phys. Rev. X 4, 031044), with r²SCAN+rVV10's static polarisabilities and the far atoms' potentials.", "lab_check_and_known_error": "This kind missed its lab check for levels, sites and ionisation energies, and passed it for the type of doping. The levels were measured by tunnelling in Mo and W dichalcogenides on substrates, while these sheets are free, and are themselves uncertain by 0.1 to 0.35 eV. With spin–orbit shifts added, HSE06's one-electron levels missed 21 measured depths by 0.30 eV on average (14% of the gap, against a mark of 10%), mostly by being shallower, and ordered 87% of clearly different pairs rightly. Its charge transition levels missed 12 by 0.29 eV (15%), the screened hybrid's by 0.27 (14%), and both ordered only 55% rightly. HSE06 had the measured type of doping in 24 of 26 cases, and the site, shape or spin in 10 of 14, some of them measured on thicker crystals, and two hosts' ionisation energies missed by 3% on average. Before doubtful measurements were set aside those were 25 of 29, 10 of 15 and, for three hosts, 6%. No formation energy was checked against a measurement. In r²SCAN+rVV10, and mostly in Mo and W dichalcogenides, a cell about twice as large moved formation energies and levels by 0.02 eV on average (under 1% of the mean energy or gap), though a shallow carrier's can move by 0.2. In that functional VASP repeated 49 formation energies to 0.02 eV on average (0.7% of their mean size), and 99 levels to under 0.01 eV (0.3% of the gap). In 59 cases from across this kind, a search with three times the starts found an HSE06 state that was over 0.1 eV lower (4% of a typical gap) at 10 of 195 charges, by up to 0.85 eV, though at none in a Mo or W dichalcogenide.", "definitions": "A defect counts as named while its guests stay near their sites and no other atom leaves its own by most of a bond. Other defects of the same atoms, such as swaps, weren't searched in full. Charge transition levels are thermodynamic, between the lowest shapes and spins found at each charge, and include the weakly screened energy of charging a sheet in vacuum. Of the band gaps, only the screened hybrid's and G₀W₀'s have that energy too, so a level just beyond another method's edge (a negative depth) can be inside a free sheet's gap. The screened hybrid's depths can be a few tenths of an eV too large, as its gap is mostly wider than G₀W₀'s and lacks spin–orbit coupling. A substrate or a dielectric would narrow the gap, and make donors and acceptors shallower. A carrier spreads over the cell if its mean weight on the outer half of the atoms is over 60% of that on all. A charge that is only such a carrier isn't counted, and a method that doesn't hold a charge has no value for its levels. A defect that is positive at mid-gap acts as a donor, and one that is negative as an acceptor, while a neutral one may still be a deep trap. There two charges are given where a level lies within 0.1 eV, and a neutral defect's spread carrier counts as given up. The screening length is 2π times the in-plane polarisability. One-electron levels are Kohn–Sham eigenvalues above that method's valence band, aligned by the far atoms with no charge correction. They're among the ten bands on either side of the last filled one, less those that spread over the cell. Without spin or spin–orbit coupling each holds two electrons. HSE06's solid reservoirs have r²SCAN+rVV10's cells, which are scaled to its own minimum unless they hold layers, chains or molecules. In a limit that is rich in one of the host's elements, the monolayer sets the other's, and no further compound is considered. A method in which the monolayer is unstable against its elements has no such limits. Heights count from the bent sheet, and nearest atoms are in Å from the defect's middle, with z along the normal. Moments are Hirshfeld's. A small v is a vacancy.", "notes": ["At the charge +2, r²SCAN+rVV10 didn't hold a further hole at the defect.", "At the charge -2, r²SCAN+rVV10 didn't hold a further electron at the defect."], "host_values": {"lattice_constants_Å": {"HSE06": [3.566], "r²SCAN+rVV10": [3.562], "rev-vdW-DF2": [3.593]}, "bonds_in_HSE06_Å": {"As–As": [2.47]}, "band_gap_eV": {"HSE06": 2.27, "screened hybrid": 3.08, "r²SCAN+rVV10": 1.92, "rev-vdW-DF2": 1.56, "r²SCAN+rVV10 with spin–orbit coupling": 1.8, "G₀W₀ from r²SCAN, on HSE06's structure": 3.05}, "valence_band_from_the_vacuum_eV": {"HSE06": -5.86, "screened hybrid": -6.29, "r²SCAN+rVV10": -5.67, "rev-vdW-DF2": -5.49, "r²SCAN+rVV10 with spin–orbit coupling": -5.54}, "static_screening_length_in_r²SCAN+rVV10_Å": 25.6}, "formation_energy_when_neutral_eV": {"from Cl₂ gas": {"HSE06": -0.08, "r²SCAN+rVV10": -0.32, "rev-vdW-DF2": -0.33}}, "energy_released_as_the_free_neutral_atom_joins_the_sheet_eV": {"HSE06": 1.39, "r²SCAN+rVV10": 1.63, "rev-vdW-DF2": 1.74}, "charge_with_the_Fermi_level_at_mid_gap": {"HSE06": "0 or -1", "screened hybrid": "0 or -1", "r²SCAN+rVV10": "0 or -1", "rev-vdW-DF2": "0 or -1"}, "charges_stable_within_the_gap": {"HSE06": [1, 0, -1], "screened hybrid": [1, 0, -1]}, "charge_transition_levels": [{"transition": "(+1/0)", "from_the_vacuum_eV": {"HSE06": -5.15, "screened hybrid": -5.24, "r²SCAN+rVV10": -5.22, "rev-vdW-DF2": -5.25, "r²SCAN+rVV10 with spin–orbit coupling": -5.22}, "above_the_valence_band_eV": {"HSE06": 0.71, "screened hybrid": 1.05, "r²SCAN+rVV10": 0.45, "rev-vdW-DF2": 0.24, "r²SCAN+rVV10 with spin–orbit coupling": 0.33}, "below_the_conduction_band_eV": {"HSE06": 1.56, "screened hybrid": 2.03, "r²SCAN+rVV10": 1.47, "rev-vdW-DF2": 1.33, "r²SCAN+rVV10 with spin–orbit coupling": 1.47}}, {"transition": "(0/-1)", "from_the_vacuum_eV": {"HSE06": -4.65, "screened hybrid": -4.67, "r²SCAN+rVV10": -4.67, "rev-vdW-DF2": -4.78, "r²SCAN+rVV10 with spin–orbit coupling": -4.67}, "above_the_valence_band_eV": {"HSE06": 1.21, "screened hybrid": 1.63, "r²SCAN+rVV10": 1.0, "rev-vdW-DF2": 0.71, "r²SCAN+rVV10 with spin–orbit coupling": 0.87}, "below_the_conduction_band_eV": {"HSE06": 1.07, "screened hybrid": 1.46, "r²SCAN+rVV10": 0.92, "rev-vdW-DF2": 0.85, "r²SCAN+rVV10 with spin–orbit coupling": 0.92}}], "agreement_of_the_methods": "HSE06, r²SCAN+rVV10 and rev-vdW-DF2 agree on the sign of the formation energy from the elements, and span 0.25 eV, or 76% of the largest. HSE06, screened hybrid, r²SCAN+rVV10 and rev-vdW-DF2 agree on its charge at mid-gap, though a level lies close to there. From the vacuum, the 4 functionals' (+1/0) levels span 0.10 eV, or 4% of HSE06's gap. From the vacuum, the 4 functionals' (0/-1) levels span 0.13 eV, or 6% of HSE06's gap.", "states": [{"charge": 1, "method": "HSE06", "net_spin_μB": 0, "structure": "One Cl lies 1.68 Å beyond the sheet's outer plane of atoms, in line with a site of As along the normal, with 1 As at 2.17 Å. The sheet bends by 0.2 Å across the cell.", "Bader_charges_e": ["Cl -0.44"], "one_electron_levels_in_the_gap_eV": {"HSE06": ["1.58: empty, 89% on As, 11% on Cl"], "r²SCAN+rVV10 with spin–orbit coupling": ["1.03 (×2): empty", "1.63 (×2): empty"]}, "charge_correction_eV": 0.72, "nearest_atoms": ["Cl 0.00 0.00 2.17", "As 0.00 0.00 0.00", "As 0.00 2.27 -0.88", "As -1.97 -1.13 -0.88", "As 1.96 -1.13 -0.88"]}, {"charge": 0, "method": "HSE06", "net_spin_μB": 1, "structure": "One Cl lies 2.09 Å beyond the sheet's outer plane of atoms, leaning from its nearest atom, with 1 As at 2.33 Å. The sheet bends by 0.2 Å across the cell.", "largest_moments_μB": ["As 0.39", "Cl 0.21", "As 0.18"], "Bader_charges_e": ["Cl -0.51"], "one_electron_levels_in_the_gap_eV": {"HSE06": ["0.25: up, filled, 85% on As, 15% on Cl", "1.38: down, empty, 83% on As, 17% on Cl"], "r²SCAN+rVV10 with spin–orbit coupling": ["0.14: filled", "0.86: empty"]}, "nearest_atoms": ["Cl 0.00 0.00 2.97", "As -0.95 -0.55 0.91", "As 0.84 2.61 0.92", "As 2.68 -0.57 0.92", "As -0.94 1.54 -0.39", "As 0.86 -1.58 -0.39"]}, {"charge": -1, "method": "HSE06", "net_spin_μB": 0, "structure": "One Cl lies 2.06 Å beyond the sheet's outer plane of atoms, in a hollow, with 3 As at 2.87 Å. The sheet bends by 0.4 Å across the cell.", "Bader_charges_e": ["Cl -0.68"], "one_electron_levels_in_the_gap_eV": {"HSE06": ["0.06: filled, 89% on As, 11% on Cl"], "r²SCAN+rVV10 with spin–orbit coupling": ["0.00 (×2): filled"]}, "charge_correction_eV": 0.81, "nearest_atoms": ["Cl 0.00 0.00 3.11", "As 1.84 -1.06 1.18", "As 0.00 2.14 1.20", "As -1.85 -1.06 1.18", "As 1.73 1.02 -0.17", "As 0.00 -1.98 -0.18", "As -1.73 1.02 -0.17"]}], "lowest_neutral_shapes_of_the_search": [{"method": "r²SCAN+rVV10, roughly, in the small cell", "above_the_lowest_eV": 0.0, "net_spin_μB": 1, "structure": "One Cl lies 2.08 Å beyond the sheet's outer plane of atoms, leaning from its nearest atom, with 1 As at 2.35 Å."}, {"method": "r²SCAN+rVV10, roughly, in the small cell", "above_the_lowest_eV": 0.6, "net_spin_μB": 1, "structure": "One As lies 0.94 Å outwards and 0.87 Å sideways from a site of As, with 1 Cl at 2.21 Å and 2 As at 2.50 Å. From it, that site's other neighbours are 1 As at 3.99 Å. One Cl lies 1.91 Å outwards and 1.15 Å sideways from a site of As, with 1 As at 2.21 Å. The sheet bends by 0.3 Å across the cell."}, {"method": "r²SCAN+rVV10, roughly, in the small cell", "above_the_lowest_eV": 0.71, "net_spin_μB": 1, "structure": "One As lies 1.54 Å inwards and 0.05 Å sideways from a site of As, with 1 Cl at 2.23 Å and 3 As at 2.51 and 2.58 (×2) Å. One Cl lies 2.39 Å beyond the sheet's outer plane of atoms, in line with a site of As on the sheet's far side along the normal, with 1 As at 2.23 Å. The sheet bends by 0.3 Å across the cell."}], "run_times": ["r²SCAN+rVV10 single point in our DFT code (32 atoms): 14 s on 4 vCPUs (AMD EPYC).", "r²SCAN+rVV10 rough relaxations of the search, up to eight in turn, in our DFT code, 16 runs (33 atoms): 56 to 5,427 s each on 4 vCPUs (AMD EPYC, Intel Xeon).", "relaxations with a learned potential, and not DFT (33 atoms): 12 s on one shared H100.", "relaxations with the learned potential PET-MAD, and not DFT (33 atoms): 97 s on 16 vCPUs (AMD EPYC).", "r²SCAN+rVV10 single point in our DFT code, 5 runs (72 to 73 atoms): 25 to 71 s each on 16 vCPUs (AMD EPYC, Intel Xeon).", "r²SCAN+rVV10 relaxation in our DFT code, 6 runs (73 atoms): 80 to 588 s each on 16 vCPUs (AMD EPYC, Intel Xeon).", "HSE06 single point in our DFT code (72 atoms): 18 s on one H200.", "HSE06 relaxation in our DFT code, 7 runs (73 atoms): 12 to 28 s each on one H100.", "HSE06 search for a lower electronic state in our DFT code, 3 runs (73 atoms): 23 to 32 s each on one H100.", "r²SCAN+rVV10 search for a lower electronic state in our DFT code, 3 runs (73 atoms): 138 to 230 s each on 16 vCPUs (AMD EPYC, AMD EPYC 9755, Intel Xeon).", "screened hybrid single point in our DFT code (72 atoms): 23 s on one H200.", "screened hybrid single point with a search for a lower electronic state in our DFT code, 3 runs (73 atoms): 32 to 62 s each on one H100.", "rev-vdW-DF2 single point in our DFT code (72 atoms): 17 s on 16 vCPUs (AMD EPYC).", "rev-vdW-DF2 relaxation with a search for a lower electronic state in our DFT code, 3 runs (73 atoms): 47 to 219 s each on 16 vCPUs (AMD EPYC, AMD EPYC 9755).", "r²SCAN+rVV10 spin–orbit single point in our DFT code (72 atoms): 10 s on one H200.", "r²SCAN+rVV10 spin–orbit single point with a search for a lower electronic state in our DFT code, 3 runs (73 atoms): 11 to 22 s each on one H100."]}